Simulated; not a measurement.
{"formula": "C13H13AgN2O2S", "space_group": "P-1", "property": "spin–orbit splittings at the band edges", "method": {"name": "r²SCAN with spin–orbit coupling", "program": "dft", "known_error": "In our tests on 11 semiconductors with no atom heavier than tellurium, r²SCAN's split-off energies were typically 5% under the measured ones (in Carrier and Wei, arXiv:cond-mat/0403409), while its gaps are usually too narrow, and its spin splittings have had only one test against measurement (Sakano et al., arXiv:1205.3005)."}, "notes": ["The bands, and so the gap, were made self-consistent with spin–orbit coupling, with no atom moved.", "The crystal has an inversion, which with time reversal keeps every level twofold, so no band's spins are split.", "Coordinates of k are in the reciprocal axes of the conventional cell.", "The remaining notes are on the crystal's structure and ground state.", "r²SCAN+rVV10 puts Cu's and Ag's filled d levels too high, so such a compound's gap is typically 0.6 to 1.1 eV too narrow, and can close."], "values": {"r²SCAN_gap_without_the_coupling_eV": 2.64, "r²SCAN_gap_with_the_coupling_eV": 2.62, "valence_top_at": "Γ", "conduction_bottom_at": "zone-boundary point k = (−0.5, 0.5, 0.5)", "valence_spin_splitting_meV": 0, "valence_spin_splitting_coefficient_α_eV_Å": 0, "conduction_spin_splitting_meV": 0, "conduction_spin_splitting_coefficient_α_eV_Å": 0}, "structure": {"cell": {"a": 5.971, "b": 8.079, "c": 13.579, "alpha": 92.78, "beta": 94.7, "gamma": 102.02}, "sites": [["Ag", "1a", 0, 0, 0], ["Ag", "1d", 0.5, 0, 0], ["C", "2i", -0.004, 0.0983, 0.3647], ["C", "2i", 0.0122, 0.8152, 0.5454], ["C", "2i", 0.1728, 0.3722, 0.6049], ["C", "2i", 0.1876, 0.2769, 0.5092], ["C", "2i", 0.1937, 0.4656, 0.2361], ["C", "2i", 0.2092, 0.1015, 0.3292], ["C", "2i", 0.2757, 0.4638, 0.9039], ["C", "2i", 0.2953, 0.6244, 0.9478], ["C", "2i", 0.3988, 0.2763, 0.4723], ["C", "2i", 0.3668, 0.2729, 0.1248], ["C", "2i", 0.3741, 0.433, 0.172], ["C", "2i", 0.4108, 0.189, 0.3828], ["C", "2i", 0.4434, 0.4354, 0.8444], ["O", "2i", 0.0287, 0.8593, 0.1949], ["O", "2i", 0.4522, 0.9636, 0.2144], ["N", "2i", 0.1838, 0.1342, 0.1318], ["N", "2i", 0.4699, 0.7521, 0.9341], ["H", "2i", 0.0674, 0.4668, 0.5937], ["H", "2i", 0.0338, 0.3716, 0.2195], ["H", "2i", 0.1597, 0.9721, 0.6777], ["H", "2i", 0.1763, 0.8217, 0.5153], ["H", "2i", 0.1342, 0.3614, 0.9157], ["H", "2i", 0.1616, 0.5923, 0.2268], ["H", "2i", 0.0933, 0.2874, 0.6586], ["H", "2i", 0.1719, 0.6543, 0.9965], ["H", "2i", 0.25, 0.4592, 0.3144], ["H", "2i", 0.3423, 0.4383, 0.6378], ["H", "2i", 0.4352, 0.3088, 0.8114], ["H", "2i", 0.4258, 0.8101, 0.6464], ["H", "2i", 0.5555, 0.3462, 0.5141], ["S", "2i", 0.2242, 0.0009, 0.2125]], "relaxed_in": "r²SCAN+rVV10", "starting_structure": "a measured one from the Crystallography Open Database"}, "ground_state": {"method": "r²SCAN+rVV10", "program": "dft", "energy_above_hull_meV_per_atom": 230, "magnetic_order": "none"}, "notes_on_the_results": {"notes": ["Without the coupling, neither edge is a threefold level that lies clear of the other bands, so no split-off energy is given.", "The remaining notes are on the crystal's structure and ground state.", "Its volume ends 8% smaller than in the measured structure from which it began. The calculation leaves out thermal and zero-point expansion."]}, "run_times": {"this_property": ["r²SCAN single point, 2 runs (64 atoms): 12 s (18 k-points) and 27 s (80 k-points) on 16 vCPUs (AMD EPYC).", "r²SCAN single point with band energies, 2 runs (64 atoms, 18 k-points): 27 s (bands at 52 k-points) and 39 s (bands at 88 k-points) on 16 vCPUs (AMD EPYC).", "r²SCAN+SOC single point with band energies (64 atoms, 18 k-points, with a search for the band edges over many further k-points): 53 s on 16 vCPUs (AMD EPYC).", "Together these used 42 vCPU-minutes."]}}